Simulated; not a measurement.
{"formula": "Ag8Zn4In", "space_group": "C2/m", "property": "Bader charges", "method": {"name": "r²SCAN, with Bader's analysis of the density", "program": "our DFT code", "known_error": "In our tests on over 100 crystals, our DFT code's and VASP's mean charges of an element differed by 0.01 e in the median, and by about 0.3 e at most, in perchlorates, where our DFT code's match a calculation with all the electrons."}, "notes": ["Sites are numbered by element in the order of the structure's list, and are given only where an element's atoms differ by 0.05 e or more.", "A Bader charge is not an oxidation state: in a salt it's usually smaller, and in an alloy it also counts how the atoms share the space.", "Our own script averages the atoms' charges, and gives any maximum of the density on a bond between two like atoms of a non-metal or metalloid to those atoms.", "Electrons between the atoms, as in an electride, count as an atom's unless the density has a maximum there."], "structure": {"cell": {"a": 9.156, "b": 4.218, "c": 11.334, "beta": 98.8}, "sites": [["Ag", "4i", 0.0725, 0, 0.7609], ["Ag", "4i", 0.2437, 0, 0.3202], ["Ag", "4i", 0.3149, 0, 0.0791], ["Ag", "4i", 0.4408, 0, 0.6075], ["Zn", "4i", 0.1431, 0, 0.5376], ["Zn", "4i", 0.3741, 0, 0.8315], ["In", "2a", 0, 0, 0]], "relaxed_in": "r²SCAN", "starting_structure": "a calculated one from the Alexandria database"}, "values": {"mean_charges_e": {"Ag": -0.17, "Zn": 0.27, "In": 0.3}, "charges_of_unlike_sites_e": {"Ag1": -0.15, "Ag2": -0.15, "Ag3": -0.2, "Ag4": -0.19}, "mean_basin_volumes_Å3": {"Ag": 17.8, "Zn": 13.9, "In": 18.8}}, "ground_state": {"method": "r²SCAN", "program": "our DFT code", "energy_above_hull_meV_per_atom": 30, "magnetic_order": "none"}, "run_times": {"this_property": ["Our DFT code, r²SCAN single point with Bader charges (13 atoms, 480 k-points): 34 s on 16 vCPUs (AMD EPYC)."]}}